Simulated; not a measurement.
{"formula": "Cu2ZnGeSe4", "space_group": "I-42m", "property": "Bader charges", "method": {"name": "r²SCAN, with Bader's analysis of the density", "program": "our DFT code", "known_error": "In our tests on over 100 crystals, our DFT code's and VASP's mean charges of an element differed by 0.01 e in the median, and by about 0.3 e at most, in perchlorates, where our DFT code's match a calculation with all the electrons."}, "notes": ["A Bader charge is not an oxidation state: in a salt it's usually smaller, and in an alloy it also counts how the atoms share the space.", "Our own script averages the atoms' charges, and gives any maximum of the density on a bond between two like atoms of a non-metal or metalloid to those atoms.", "The remaining notes are on the crystal's structure and ground state.", "r²SCAN puts Cu's and Ag's filled d levels too high, so such a compound's gap is typically 0.6 to 1.1 eV too narrow, and can close."], "values": {"mean_charges_e": {"Cu": 0.42, "Zn": 0.82, "Ge": 0.97, "Se": -0.66}, "mean_basin_volumes_Å3": {"Cu": 15.0, "Zn": 14.9, "Ge": 16.6, "Se": 28.1}}, "structure": {"cell": {"a": 5.578, "c": 11.192}, "sites": [["Cu", "4d", 0, 0.5, 0.25], ["Zn", "2a", 0, 0, 0], ["Ge", "2b", 0, 0, 0.5], ["Se", "8i", 0.245, 0.245, 0.3709]], "relaxed_in": "r²SCAN", "starting_structure": "a calculated one from the Materials Project"}, "ground_state": {"method": "r²SCAN", "program": "our DFT code", "energy_above_hull_meV_per_atom": 8, "magnetic_order": "none"}, "run_times": {"this_property": ["Our DFT code, r²SCAN single point with Bader charges (8 atoms, 600 k-points): 18 s on 4 vCPUs (AMD EPYC)."]}}